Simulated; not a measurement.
{"formula": "Tl2Zn3TcF12", "space_group": "R-3m", "property": "relaxed structure and formation energy", "method": {"name": "r²SCAN", "program": "our DFT code", "known_error": "On oxides and halides in our tests, it missed measured formation enthalpies by 0.07 eV per atom and volumes by 1% on average. Its competing phases and elements may have used any of our builds. Put on one zero, their energies agreed within 0.13 meV per atom in nine of ten, but about one magnetic run in fifty ended in another state."}, "notes": ["A learned potential took the relaxation's first steps, and DFT finished it. No distortion of lower symmetry was looked for, except any that an order of spins or orbitals brings, so the crystal may be unstable against one.", "The values with spin–orbit coupling rest on a further run, with no atom moved and the spins started along c. All the others leave it out. In our tests on six compounds, our DFT code and VASP differed by 0.01 eV per atom on average in the coupling's effect on the formation energy.", "The hull is built from a list of measured and predicted phases of these elements, in the same method. Most of those were relaxed by a learned potential and then loosely by DFT, which in a few left the potential's cell as it was.", "In our tests the cohesive energies of 22 transition metals missed by 0.4 eV per atom on average, and a compound carries its elements' errors in proportion.", "Without spin–orbit coupling, which lowers free atoms of Tl, Pb, Bi and Po, the cohesive energy is too high.", "The density takes Tc's mass number as 98.", "A label such as F1 counts that element's sites, in the structure's order.", "The formation energy is relative to hcp Tl, hcp Zn, hcp Tc and F₂ molecules.", "Our list of phases has no other structure of this formula, so none was compared.", "Technetium has no stable isotope, so this crystal is radioactive.", "r²SCAN can choose the wrong magnetic order, or give one to a crystal that really has none."], "caution": "Some of these results are doubtful; see the notes after them.", "structure": {"cell": {"a": 7.241, "c": 19.036}, "sites": [["Tl", "6c", 0, 0, 0.4082], ["Zn", "9d", 0.5, 0, 0.5], ["Tc", "3a", 0, 0, 0], ["F", "18h", 0.1274, 0.8726, 0.9423], ["F", "18h", 0.1353, 0.8647, 0.1891]], "relaxed_in": "r²SCAN", "before_relaxation": {"source": "a calculated one from the Alexandria database", "space_group": "R-3m", "cell": {"a": 7.365, "c": 19.451}, "sites": [["Tl", "6c", 0, 0, 0.4067], ["Zn", "9d", 0.5, 0, 0.5], ["Tc", "3a", 0, 0, 0], ["F", "18h", 0.1272, 0.8728, 0.9429], ["F", "18h", 0.1352, 0.8648, 0.1897]]}}, "values": {"formation_energy_eV_per_atom": -2.417, "energy_above_hull_meV_per_atom": 46, "cohesive_energy_eV_per_atom": 3.83, "band_gap_eV": 2.79, "gap_is_direct": false, "least_direct_gap_eV": 2.82, "density_g_per_cm3": 5.36, "volume_Å3_per_atom": 16.01, "magnetic_order": "ferromagnetic", "kind_of_order_is_decided_in_this_method": false, "net_moment_μB_per_formula_unit": 3.0, "formation_energy_with_spin_orbit_eV_per_atom": -2.394, "band_gap_with_spin_orbit_eV": 2.73, "dimensions_of_bonding": 3, "is_polar": false, "nearest_neighbours_Å": {"Tc–F": 1.94, "Zn–F": 1.97, "Tl–F": 2.81}, "neighbours": {"Tl": "6 F (3 at 2.81 and 3 at 3.30 Å) [9 more F at 3.61 to 3.67 Å]", "Zn": "6 F (4 at 1.97 and 2 at 2.13 Å) [ZnF₆ octahedron, angles 84 to 96°]", "Tc": "6 F at 1.94 Å [TcF₆ octahedron]", "F1": "1 Tc at 1.94 Å and 1 Zn at 2.13 Å (Tc–F–Zn 138°)", "F2": "2 Zn at 1.97 Å (133° apart) and 2 Tl at 2.81 and 3.30 Å"}, "shortest_distances_of_other_pairs_Å": {"Tl–Tl": 3.5, "Zn–Zn": 3.62, "Zn–Tc": 3.8}, "lowest_mixture_of_other_formulas": [{"formula": "ZnF2", "space_group": "P4_2/mnm", "share_of_atoms": 0.5, "formation_energy_eV_per_atom": -2.591, "structure_is_from": "the Materials Project"}, {"formula": "Tl2TcF6", "space_group": "P-3m1", "share_of_atoms": 0.5, "formation_energy_eV_per_atom": -2.334, "structure_is_from": "OQMD"}], "energy_above_that_mixture_meV_per_atom": 46}, "notes_on_the_results": {"notes": ["Another state ties with parallel spins, which are shown by convention.", "Through its 6 F, Tl shares a face with 1 Tl, and edges with 6 Zn. Through its 6 F, Zn shares edges with 4 Tl, and corners with 4 Zn (Zn–F–Zn 133°) and 2 Tc. Through its 6 F, Tc shares corners with 6 Zn.", "The magnetic order is undecided, since the lowest states are too close to rank with confidence. The spins lie 7.2 Å or more apart and hardly couple, so they would be paramagnetic at all but the lowest temperatures.", "The band gap runs from the top of the valence bands at the zone-boundary point k = (0.5, 0, 0.5) in the majority spin to the bottom of the conduction bands at Γ in the other. The least direct gap within one spin lies at Γ. Here k is in the reciprocal axes of the conventional cell.", "Without a U, the gap in r²SCAN of a compound with moments on an open d shell can be several times too narrow."]}, "run_times": {"relaxation_and_ground_state": ["The learned potential PET-MAD, first guess at the structure, which DFT may not use (18 atoms): 13 s on 4 vCPUs (AMD EPYC).", "Our DFT code, r²SCAN single point, 4 runs (18 atoms): from 14 s (50 k-points, light settings) to 24 s (4×4×4 k-mesh, spin-polarised, light settings) on 4 vCPUs (Intel Xeon), summing to 82 s.", "Our DFT code, r²SCAN single point, 3 runs (36 atoms, spin-polarised, light settings): from 12 s (25 k-points) to 25 s (32 k-points) on 16 vCPUs (Intel Xeon), summing to 53 s.", "Our DFT code, r²SCAN relaxation, 4 runs (spin-polarised): from 11 s (18 atoms, 50 k-points, 6 steps) to 34 s (36 atoms, 75 k-points, 2 steps) on 16 vCPUs (Intel Xeon), summing to 69 s.", "Our DFT code, r²SCAN single point with band energies, 2 runs (18 atoms, 150 k-points, spin-polarised): 11 s (bands at 8 k-points) and 13 s (bands at 34 k-points) on 16 vCPUs (Intel Xeon).", "Our DFT code, r²SCAN single point with band energies (18 atoms, 25 k-points, bands at 12 k-points, spin-polarised): 19 s on 4 vCPUs (Intel Xeon).", "Our DFT code, r²SCAN+SOC single point with band energies (18 atoms, 25 k-points, bands at 12 k-points): 21 s on 16 vCPUs (Intel Xeon).", "Together these used 52 vCPU-minutes."]}}